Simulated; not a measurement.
{"formula": "CaPd", "space_group": "Pm-3m", "property": "shifts of the vibrations at Γ with pressure", "method": {"name": "harmonic modes at Γ, from force constants by perturbation theory in r²SCAN, in cells with 2% less and more volume, with the shape and atoms relaxed", "program": "The DFT code, with our own scripts for the modes and their slopes", "known_error": "In our only test on a metal, Sb, the slope was nearly twice the measured one, while in 14 insulators without moments, half of 62 measured slopes, all under 10 cm⁻¹ per GPa, were met within 0.4."}, "notes": ["A Grüneisen parameter is −d ln ν/d ln V, and a slope is that times the frequency over the bulk modulus, both at zero pressure and 0 K.", "In our tests, two codes' Grüneisen parameters differed by up to 0.15 for lines above 170 cm⁻¹, and mostly by up to 0.4 for those from 90 to 150, and none under 90 was compared. For a line near 90 cm⁻¹ that pressure softens fast, they were −5.9 and −4.4.", "In our tests on 20 non-magnetic metals in r²SCAN, 1.5 times the k-points along each axis changed the highest line's Grüneisen parameter by 3% or less in 18, and by 10 and 14% in the other two.", "The k-points can move a metal's low modes far: in our tests a denser mesh raised one by half in one metal, and made a large imaginary one real in another.", "The remaining notes are on the crystal's structure and ground state.", "A real form can lie above another if it is made at high pressure or temperature. DFT can also misrank two forms, as r²SCAN puts rutile above anatase, and hcp Co above bcc."], "caution": "Some of these results are doubtful; see the notes after them.", "values": {"highest_mode_slope_cm-1_per_GPa": 5.0, "highest_mode_gruneisen_parameter": 2.0, "least_gruneisen_parameter_of_modes_from_50_cm-1": 2.0, "modes": [{"frequency_cm-1": 156, "symmetry": "T1u", "allowed_in": "infrared", "gruneisen_parameter": 2.0, "slope_cm-1_per_GPa": 5.0, "kinetic_energy_and_motion": "Ca 73%, Pd 27%"}], "bulk_modulus_GPa": 61}, "structure": {"cell": {"a": 3.504}, "sites": [["Ca", "1a", 0, 0, 0], ["Pd", "1b", 0.5, 0.5, 0.5]], "relaxed_in": "r²SCAN", "starting_structure": "a calculated one from the Materials Project"}, "ground_state": {"method": "r²SCAN", "program": "dft", "energy_above_hull_meV_per_atom": 11, "magnetic_order": "none"}, "notes_on_the_results": {"notes": ["If it's really a metal, free electrons largely hide the infrared lines.", "A separate calculation of its harmonic spectrum, by frozen waves, found no imaginary mode at its own wavevectors.", "The remaining notes are on the crystal's structure and ground state.", "The crystal lies 11 meV per atom above another structure of this formula, one built by analogy with a form of EuPd, in space group Cmcm."]}, "run_times": {"this_property": ["r²SCAN relaxation in a fixed cell, 3 runs (2 atoms, 5,324 k-points, 1 step): 7 to 8 s each on 4 vCPUs (AMD EPYC), summing to 22 s.", "r²SCAN DFPT Γ-point phonons with their ground state, 3 runs (2 atoms, 4,394 k-points): 25 to 27 s each on 16 vCPUs (AMD EPYC), summing to 78 s.", "Together these used 22 vCPU-minutes."]}}